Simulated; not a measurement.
{"formula": "Cs2BaNp2O7", "space_group": "I4/mmm", "property": "magnetic ordering temperature, exchange couplings and magnons", "method": {"name": "r²SCAN+U (U = 1 eV on Np) fit to collinear orders' energies, with a classical Monte Carlo", "program": "The DFT code and UppASD 6.0.2", "known_error": "Our tests had too few crystals with such spins to give its error."}, "notes": ["These values belong to the calculated collinear order, which may well not be the real one, and another order would have others.", "The couplings are from the energies of collinear orders, with the relaxed crystal held. 13 runs were made, in cells of up to 24 atoms. The k-meshes have 24 to 49 points. The order's distortion, which is averaged out of the structure, is left out of these runs too. It lowers the calculated order, so the model can understate that order's stability and its ordering temperature.", "The Curie–Weiss temperature is much rougher than an ordering temperature, and can have the wrong sign where couplings compete.", "With the same couplings, quantum spins S would have mean-field and Curie–Weiss temperatures (S + 1)/S times as large as these classical ones.", "With a U the couplings and magnons may still be too strong. Classical spins order too low, which can hide that in the temperature.", "The remaining notes are on the crystal's structure and ground state.", "The ground state's moments on neptunium are the spins alone, without the orbital moments that spin–orbit coupling brings. The real moments on neptunium, and their order, may be quite different, or they may vanish.", "With spin–orbit coupling a gap in r²SCAN+U is usually too narrow, so it needn't be nearer the real one than the gap without.", "r²SCAN+U can choose the wrong magnetic order, or give one to a crystal that really has none."], "caution": "Some of these results are doubtful; see the notes after them.", "structure": {"cell": {"a": 4.414, "c": 23.471}, "sites": [["Cs", "4e", 0, 0, 0.1907], ["Ba", "2a", 0, 0, 0], ["Np", "4e", 0, 0, 0.4085], ["O", "2b", 0, 0, 0.5], ["O", "4e", 0, 0, 0.3252], ["O", "8g", 0, 0.5, 0.083]], "relaxed_in": "r²SCAN+U (U = 1 eV on Np)", "starting_structure": "a calculated one from the Alexandria database"}, "values": {"neel_temperature_K": null}, "ground_state": {"method": "r²SCAN+U", "program": "dft", "energy_above_hull_meV_per_atom": 8, "magnetic_order": "antiferromagnetic"}, "notes_on_the_results": {"notes": ["Because of the f moments of Np, none of the figures below is given as a value.", "They are fitted to E = −Σ J e·e over pairs of unit vectors, so a positive J favours parallel spins. There are 6 couplings, out to 8.1 Å, which take in those of longer bonds. The fit misses the energies by 0.01 meV per spin, where those energies span 19 meV per spin. The spins are Np 2.0 μB, by the orders' net moments. Spin–orbit coupling is left out, and the functional describes the f moments of Np badly, so what follows may be far from the truth.", "The chief couplings in meV, each with the first atom's number of such neighbours and how their spins lie: Np–Np −13.9 (1 at 4.29 Å, opposed), +1.4 (4 at 4.41 Å, parallel), +0.22 (4 at 6.16 Å, opposed), +0.03 (4 at 6.24 Å, parallel), +0.02 (4 at 7.58 Å, opposed), +0.01 (4 at 8.07 Å, opposed).", "All of one atom's couplings add up to: Np +18.5 meV. In such a sum each counts as positive where it favours this order. In the model, parallel spins lie 13 meV per spin above this order, with the structure held.", "Cooled in UppASD, the model ends in another collinear order, 0.05 meV per spin below this order. That gain is 0.5% of the cooled state's energy. In that state the Np–Np pairs at 8.07 Å that are opposed in this order have a mean cosine of +1.00.", "In a classical Monte Carlo (UppASD) the cooled state orders at 18 K, against 72 K in mean field. That state isn't the collinear order that was calculated, but is nearly level with it and has no net moment either. The Curie–Weiss temperature is −28 K for these classical spins.", "The remaining notes are on the crystal's structure and ground state.", "In rougher runs, whose k-points may differ, another magnetic order lies only 2.1 meV per Np above the one that is given, and has a gap in r²SCAN+U that is about 0.3 eV wider.", "An order of the f orbitals strains the crystal by up to 0.2% and shifts atoms by up to 0.04 Å, which is averaged out in the structure that is given."]}, "run_times": {"this_property": ["r²SCAN+U single point, 9 runs (spin-polarised): from 66 s (24 atoms, 25 k-points) to 8.0 min (24 atoms, 24 k-points) on 4 vCPUs, summing to 30 min.", "r²SCAN+U single point, 4 runs (24 atoms, 25 k-points, spin-polarised): 51 to 97 s each on 16 vCPUs, summing to 5.0 min.", "UppASD, classical Heisenberg Monte Carlo temperature scan with the model's ground state (2 spins and 21 couplings per cell, supercells of some thousands of spins): 61 s on 16 vCPUs (AMD EPYC).", "Together these used 3.6 vCPU-hours."]}}